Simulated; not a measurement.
{"formula": "Ir3Si", "space_group": "I4/mcm", "property": "optical response and colour of a metal", "method": {"name": "r²SCAN", "program": "dft", "known_error": "In our tests on 21 metals, its reflectance near 633 nm missed the measured one by 4 percentage points in the median, but by 19 to 28 in copper, TiN and AuAl₂, and in an earlier test by 38 in VN."}, "notes": ["The spectrum is that of independent particles, without local fields or spin–orbit coupling. The free electrons' damping isn't calculated, but taken as 0.1 eV. The transitions between bands are smeared by 0.1 eV, and their lifetimes, which would smooth peaks and dips, are left out.", "A reflectance is a flat surface's at normal incidence, and the colour is that of its mirror reflection in daylight. They and ε are means over polarisations. The film is free-standing and has that mean ε, and the sunlight is AM1.5G. The sphere is far smaller than the wavelength, and a value for a range is a mean over photon energy.", "The lowest plasmon is taken as the first energy at which ε₁ rises through zero with an ε₂ under 2, or under 5 if that zero is sharp."], "values": {"unscreened_plasma_energy_of_free_electrons_eV": 2.6, "least_unscreened_plasma_energy_over_polarisations_eV": 2.5, "polarisation_of_plasmon_and_onset": "along c", "lowest_plasmon_eV": null, "interband_onset_eV": null, "reflectance_percent": {"450 nm": 60, "550 nm": 56, "633 nm": 58, "650 nm": 57}, "permittivity_at_633_nm": {"ε1": 18, "ε2": 35}, "interband_ε2": {"0.5 eV": 66, "0.75 eV": 47, "1 eV": 34, "1.25 eV": 27, "1.5 eV": 24, "2 eV": 35, "3 eV": 29, "5 eV": 11}, "colour_CIELAB": {"L*": 80, "a*": 3, "b*": -2, "C*": 3}, "sunlight_absorbed_by_an_opaque_piece_percent": 43, "daylight_through_a_10_nm_film_percent": 13, "width_of_hyperbolic_range_eV": 0.0, "absorption_of_a_small_sphere_in_water_um2_per_um3": {"400 to 700 nm": 7.4, "700 to 1350 nm": 3.2}, "mean_interband_ε2_from_800_to_2500_nm": 38}, "structure": {"cell": {"a": 5.244, "c": 7.978}, "sites": [["Ir", "4a", 0, 0, 0.25], ["Ir", "8h", 0.184, 0.684, 0], ["Si", "4b", 0, 0.5, 0.25]], "relaxed_in": "r²SCAN", "starting_structure": "a calculated one from the Materials Project"}, "ground_state": {"method": "r²SCAN", "program": "dft", "energy_above_hull_meV_per_atom": 29, "magnetic_order": "none"}, "notes_on_the_results": {"notes": ["The free electrons' plasma energy is 2.60 eV (2.5 across c and 2.8 along c). The plasmon is given for light polarised along c, where the crystal conducts best. That polarisation's ε₁ first rises through zero at 0.29 eV, but with an ε₂ of 63 that is too damped to count as a plasmon. That polarisation has no plasmon up to 24 eV.", "Up to 8 eV, the mean ε₂ of the transitions between bands has local peaks of 66 at 0.5 eV and 35 at 2.0 eV. For light polarised along c, the ε₂ of the transitions between bands is already over 1 at 0.3 eV, the lowest energy that is looked at, so no onset is given.", "At 633 nm, depending on the polarisation, it reflects 59% across c and 56% along c, a contrast of 3 points.", "The absorption of a small sphere of it in water has no strong, clear peak between 0.5 and 5 eV, but rises to 48 μm² per μm³ by 5 eV. The sphere's plasmon needs ε₁ near −3.5 and a small ε₂.", "From 3.73 eV to 4.37 eV, ε₁ is negative for one polarisation and positive for another, and that is the widest of several such stretches. But to count as hyperbolic it has to be larger in size than ε₂ in both, and no such range is 0.05 eV wide. Within that stretch it comes nearest at 4.20 eV, where ε is −3.8 + 17i across c and 3.9 + 17i along c."]}, "run_times": {"this_property": ["r²SCAN single point with independent-particle optics (8 atoms, 600 k-points, 65 empty bands): 5.6 min on 4 vCPUs (AMD EPYC)."]}}